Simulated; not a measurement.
{"formula": "SrIn2As2", "space_group": "P6_3/mmc", "property": "relaxed structure and ground state", "method": {"name": "r²SCAN+D3", "program": "dft", "in_general": "The crystal is relaxed with density functional theory in a plane-wave PAW code, using r²SCAN+D3, with spin. That is r²SCAN, a meta-GGA functional, with the D3(BJ) correction for dispersion forces. DFT starts from a learned potential's guess (PET-MAD or PET-OMat) where that lies near the starting structure, and from the starting structure too where the guess goes far. A few collinear magnetic orders are tried wherever a moment survives, and the relaxation keeps the starting symmetry unless such an order lowers it. All this is at 0 K, for perfectly ordered crystals, without zero-point energy, spin–orbit coupling or a Hubbard U. D3 adds an attraction between pairs of atoms, whose strength goes by their elements and their numbers of neighbours. It is used with Becke–Johnson damping and without its three-body term. D4 has one, but its pair terms differ too, since they depend on charges and have other fitted numbers. In the binding between layers, chains or molecules, that difference outweighed the triples in about half of 38 crystals that we compared. For some elements the pairs' strength can change abruptly with the number of neighbours, which put steps of up to 75 meV per atom in the energies of their measured crystals as we scaled the cells. Such steps turned up with Cr, Mn, Fe, Co, Ni, Ge, Mo, Tc, Ru, Pd, In, Sn, W, Re, Tl and Pb, though seldom with some of them."}, "notes": ["The dispersion term of r²SCAN+D3 can change abruptly with an atom's number of neighbours. As we scaled measured crystals' cells, this put steps of up to 5 meV per atom in the energies of some with In. We didn't check this crystal or its elements' references for such a step. One could make its cell and energy wrong."], "structure": {"cell": {"a": 4.227, "c": 18.11}, "sites": [["Sr", "2a", 0, 0, 0], ["In", "4f", "1/3", "2/3", 0.1733], ["As", "4f", "1/3", "2/3", 0.6087]], "relaxed_in": "r²SCAN+D3", "starting_structure": "a calculated one from the Materials Project", "before_relaxation": {"space_group": "P6_3/mmc", "cell": {"a": 4.259, "c": 18.205}, "sites": [["Sr", "2a", 0, 0, 0], ["In", "4f", "1/3", "2/3", 0.1731], ["As", "4f", "1/3", "2/3", 0.6088]]}}, "values": {"volume_Å3_per_atom": 28.02, "density_g_per_cm3": 5.54, "formation_energy_eV_per_atom": -0.807, "band_gap_eV": 0.12, "least_direct_gap_eV": 0.12, "magnetic_order": "none"}, "notes_on_the_results": {"notes": ["Relaxed SrIn₂As₂: space group P6_3/mmc, 10 atoms in the primitive cell, 28.02 Å³ per atom, 5.54 g/cm³", "Neighbours: Sr has 6 As at 3.14 Å [SrAs₆ octahedron, angles 85 to 95°]. In has 3 As at 2.71 Å and 1 In at 2.78 Å [InAs₃, with angles of 103°]. As has 3 In at 2.71 Å and 3 Sr at 3.14 Å. The shortest Sr–In distance is 3.98 Å.", "Formation energy: −0.807 eV per atom, from fcc Sr (space group Fm-3m, ferromagnetic in r²SCAN+D3, unlike the real metal; the moments lower it by about 8 meV per atom), fcc In (space group Fm-3m, not its usual form) and grey As (space group R-3m).", "Magnetism: no moments survive from a start with parallel spins.", "Band gap (r²SCAN+D3): 0.12 eV, direct, at Γ."]}, "run_times": {"this_calculation": ["r²SCAN+D3 single point, 4 runs (10 atoms): from 6 s (72 k-points, light settings) to 16 s (54 k-points, spin-polarised) on 4 vCPUs (AMD EPYC), summing to 40 s.", "r²SCAN+D3 relaxation (10 atoms, 162 k-points, 6 steps): 14 s on 16 vCPUs (AMD EPYC).", "r²SCAN+D3 single point with band energies, 3 runs (10 atoms, 128 k-points): from 7 s (bands at 3 k-points) to 18 s (bands at 66 k-points) on 4 vCPUs (AMD EPYC), summing to 33 s.", "s-dftd3, D3 dispersion energies at several volumes (10 atoms): 1 s on 4 vCPUs (AMD EPYC).", "Together these used 8.7 vCPU-minutes."]}}